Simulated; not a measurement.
{"formula": "Hf5TiC5", "space_group": "C2/m", "property": "plasma frequency and Fermi velocity", "method": {"name": "r²SCAN", "program": "The DFT code and BoltzTraP2 26.3.1", "known_error": "In our tests on 28 metals, its plasma frequencies missed the measured ones by 13% in the median and were mostly too high, most of all in the magnets Fe and FeSn, at 1.7 and 2.6 times the measured."}, "notes": ["BoltzTraP2 interpolated the bands from 1020 irreducible k-points. The sums over the Fermi surface are at 300 K, without spin–orbit coupling. The plasma frequency is Drude's, unscreened. All electrons are taken to have one mean free path λ, which isn't calculated. Correlations that make electrons heavier are left out."], "values": {"plasma_frequency_eV": 3.32, "rms_fermi_velocity_1e5_m_per_s": 4.38, "resistivity_times_mean_free_path_1e-16_ohm_m2": 21.3, "lowest_plasma_frequency_eV": 2.91, "highest_plasma_frequency_eV": 3.77, "resistivity_times_mean_free_path_along_best_axis_1e-16_ohm_m2": 17.5, "resistivity_times_mean_free_path_along_worst_axis_1e-16_ohm_m2": 27.7}, "structure": {"cell": {"a": 10.235, "b": 4.585, "c": 6.514, "beta": 108.53}, "sites": [["Hf", "2a", 0, 0, 0], ["Hf", "4i", 0.3264, 0, 0.1735], ["Hf", "4i", 0.3308, 0, 0.6552], ["Ti", "2c", 0, 0, 0.5], ["C", "2d", 0, 0.5, 0.5], ["C", "4i", 0.1652, 0, 0.3343], ["C", "4i", 0.1645, 0, 0.8311]], "relaxed_in": "r²SCAN", "starting_structure": "a calculated one from the Alexandria database"}, "ground_state": {"method": "r²SCAN", "program": "dft", "energy_above_hull_meV_per_atom": 94, "magnetic_order": "none"}, "notes_on_the_results": {"notes": ["The plasma frequency is 3.77 eV at 13° from a, 3.23 along b and 2.91 at 13° from the normal to the ab plane, with a root mean square of 3.32. On their own k-mesh, these sums have 0.29 states per eV and atom at the Fermi level.", "The resistivity times λ is 17.5 × 10⁻¹⁶ Ω m² at 8° from a, 21.1 along b and 27.7 at 8° from the normal to the ab plane, with a harmonic mean of 21.3."]}, "run_times": {"this_property": ["r²SCAN single point with band energies, 5 runs (11 atoms, 288 k-points): from 11 s (bands at 138 k-points) to 27 s (bands at 1,020 k-points) on 16 vCPUs (AMD EPYC), summing to 90 s.", "BoltzTraP2, band interpolation and Boltzmann transport, 3 runs (11 atoms, 5 bands): from 6 s (138 irreducible k-points) to 11 s (1,020 irreducible k-points) on 4 vCPUs (AMD EPYC), summing to 24 s.", "Together these used 26 vCPU-minutes."]}}